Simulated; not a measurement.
{"subject": "Diffusion of one Ti adatom on Mo(110) under 1.5% of biaxial tension", "series": ["Adatoms on Mo(110) under 1.5% of biaxial tension, in which the adatom changes", "Ti adatoms on Mo(110), under strain, in which the biaxial strain changes"], "substrate": "The cell has Mo₆₄ and one adatom, in 11.05 × 11.05 Å at 109°, and is 22.2 Å high. It was cut from the bcc crystal (a = 3.143 Å in r²SCAN+rVV10), with close-packed rows along x, and its lowest 32 atoms are held. The clean slab was relaxed in each semilocal method, also from one random shake, which found nothing lower by over 0.02 eV. No other reconstruction was tried, whatever the real face does.", "method": {"r²SCAN+rVV10": "Plane-wave PAW in the DFT code, with a cutoff of 450 eV (the middle of a smooth one), 3 × 3 k-points centred on Γ, Gaussian smearing of 0.15 eV extrapolated to zero, and a dipole correction. Spin is collinear, with a free moment. Each site and saddle is converged to 0.03 eV/Å on DFT's own forces, and each saddle's DFT curvature along its path is negative or nearly zero, unless a doubt says otherwise. Forces had an SCF tolerance of 1e-6 eV an atom, which is looser than the default. Each energy had the default, and the program's search for lower electronic states.", "PBEsol": "Converged in the same way at its own lattice constant (-0.4%), with a cutoff of 420 eV. Its points began at r²SCAN+rVV10's, and it had no search of its own for other sites or paths.", "RPBE": "Converged in the same way at its own lattice constant (+1.0%), with a cutoff of 420 eV. Its points began at r²SCAN+rVV10's, and it had no search of its own for other sites or paths.", "search": "The learned potential PET-MAD-S v1.6.0 and then PET-OMAD-S v1.0.0, corrected to this case's 15 r²SCAN+rVV10 points, proposed the structures. From 6 unlike places it found 1 site and traced 2 paths between sites, and 2 exchanges with one surface atom, of which DFT followed the lowest if it came within about 0.6 eV of the hops. Every energy here is DFT's, but which sites a saddle joins, and the stability of each point in other directions, rest on that corrected potential. An exchange that DFT didn't follow can still end far below the adatom's lowest site.", "left_out": "The energies have no zero-point or thermal part, and no spin–orbit coupling. The cell is neutral, and the surface has no defects but those named."}, "known_errors": ["No measurement on a strained, capped, alloyed or partly covered metal was compared. Against 87 measured barriers on flat faces, mostly of metals, r²SCAN+rVV10's median error is 26% (0.08 eV), more often too high than too low, which misses our mark of 20%. Between cases that share an adatom or a substrate and differ by over 0.1 eV, it has the right order in 169 of 186 pairs, with a mean error of 47% of the mean difference. The measurements have errors too, and those of different laboratories sometimes differ severalfold. On the 67 that all three have, the median errors are 25% in r²SCAN+rVV10, 26% in PBEsol and 19% in RPBE.", "Against 26 measured adsorption energies of metal atoms, nearly all on metals, r²SCAN+rVV10's median error is 26% (0.53 eV; always guessing the measured median gives 15%), and it binds too strongly in 21. That misses our mark of 10%.", "A harder search from other starts, begun on another potential, was made for 24 random cases of this sort. It changed none of 31 barriers by over 0.03 eV, and 2 more had a value in only one of the searches. Rearranged structures are only met by chance, and it met one over 0.1 eV below the usual search's lowest in 1 of those cases. In one its lowest site was 1.6 eV (20%) higher.", "In 15 random cases on flat metals, two more layers with a finer k-mesh and more vacuum changed barriers by a mean of 0.01 eV (2% of their mean size) and at most 0.03 eV, and adsorption energies by a mean of 0.04 eV (1% or less of their mean size) and at most 0.14 eV. In 1 case the larger cell gave no barrier. In one more the two cells' lowest sites were unlike structures, 2.8 eV apart.", "In 11 random cases on flat metals, a wider cell changed barriers by a mean of 0.01 eV (3% of their mean size) and at most 0.07 eV, and adsorption energies by a mean of 0.04 eV (1% of their mean size) and at most 0.11 eV. In one more the two cells' lowest sites were unlike structures, 1.1 eV apart."], "meanings": "An adsorption energy is from the clean slab and the free atom, and is negative where the atom binds. A barrier for hopping is the highest saddle on the lowest route that was found from the adatom's lowest site to a copy of it, less that site's energy. A structure counts as rearranged, and not as a site, if an atom of the slab has left its place, or if the adatom lies over 2 Å below where it would touch the slab from above (by covalent radii).", "energies_eV": {"barrier for hopping, in the easiest direction": {"r²SCAN+rVV10": 0.37, "PBEsol": 0.313, "RPBE": 0.327}, "adsorption energy": {"r²SCAN+rVV10": -4.84, "PBEsol": -5.637, "RPBE": -4.666}}, "agreement_between_methods": ["The barrier for hopping spans 0.057 eV among these 3 methods, or 17% of their mean size.", "The adsorption energy spans 0.971 eV among these 3 methods, or 19% of their mean size.", "They agree on the sign of each energy that more than one of them gives."], "rates_per_second": {"about": "At 25, 100, 250 and 400 °C, for crossing one copy of that saddle from the site that its barrier counts from, by transition-state theory with no tunnelling or recrossing. Every method takes r²SCAN+rVV10's prefactors, which treat the adatom alone, on a held slab, as a quantum harmonic oscillator. The prefactors haven't been checked against measurements, and an error of 0.1 eV in a barrier changes a rate 49-fold at 25 °C and 5.6-fold at 400 °C.", "hopping, in the easiest direction": {"prefactor": "3.0e12, 3.0e12, 3.0e12, 3.0e12 (from vibrations of 2.5, 3.8 and 7.1 THz at the site, and 3.4 and 6.7 THz across the saddle)", "r²SCAN+rVV10": "1.7e6, 3.0e7, 8.1e8, 5.0e9", "PBEsol": "1.5e7, 1.8e8, 2.9e9, 1.3e10", "RPBE": "8.9e6, 1.1e8, 2.1e9, 1.1e10", "fastest_over_slowest": "9.2, 5.9, 3.5, 2.7"}}, "routes_in_r²SCAN+rVV10": {"barrier for hopping, in the easiest direction": "Routes of this height span the whole plane. On the corrected potential one of them has 1 move, of 2.8 Å, and advances by (-0.9, 2.6) Å."}, "sites_and_saddles_in_r²SCAN+rVV10": {"lowest site": {"place": "a long bridge (the lattice's own site)", "nearest_neighbours_A": "2 Mo at 2.52, 2 Mo at 2.90", "height_over_the_clean_slab's_outermost_atom_A": 1.94, "most_displaced_atom_of_the_slab": "Mo, by 0.08 Å", "adatom's_Bader_charge_e": 0.74, "adatom's_Hirshfeld_moment_muB": 1.16, "cell's_moment_muB": 1.32, "change_in_the_work_function_eV": -0.62, "atoms_around_the_adatom_A": "Ti 0.00 0.00 0.00; Mo 0.93 1.31 -1.95; Mo -0.93 -1.31 -1.95; Mo 1.81 -1.28 -1.87; Mo -1.81 1.28 -1.87; Mo 0.00 0.00 -4.08"}, "saddle of the hop": {"energy_over_the_lowest_site_eV": 0.37, "place": "a short bridge", "nearest_neighbours_A": "2 Mo at 2.46", "height_over_the_clean_slab's_outermost_atom_A": 1.95, "most_displaced_atom_of_the_slab": "Mo, by 0.10 Å", "adatom's_Bader_charge_e": 0.75, "adatom's_Hirshfeld_moment_muB": 1.17, "cell's_moment_muB": 1.25, "change_in_the_work_function_eV": -0.6, "adatom's_rough_share_of_the_motion_along_the_path": 0.97, "atoms_around_the_adatom_A": "Ti 0.00 0.00 0.00; Mo 1.46 0.04 -1.99; Mo -1.46 -0.04 -1.99; Mo 0.43 2.54 -1.89; Mo -0.43 -2.54 -1.89; Mo -2.30 2.58 -1.91; Mo 2.30 -2.58 -1.91"}}, "clean_surface": {"work_function_eV": {"r²SCAN+rVV10": 4.68, "PBEsol": 4.66, "RPBE": 4.38}, "top_layer's_d_band_centre_from_the_Fermi_level_eV": {"r²SCAN+rVV10": {"Mo": -0.2}}}, "free_atom": {"moment_muB": {"r²SCAN+rVV10": 4.0, "PBEsol": 4.0, "RPBE": 3.7}, "note": "Each is that method's lowest state, while the real atom has 2 unpaired electrons (by ASE's table)."}, "run_times": ["r²SCAN+rVV10 relaxation of a bulk metal in the DFT code (1 atoms): 9 s on 8 vCPUs (AMD EPYC).", "r²SCAN+rVV10 relaxation of a clean slab (64 atoms): 435 s on 16 vCPUs (AMD EPYC).", "search for sites and paths on the learned potential PET-MAD-S v1.6.0 (65 atoms): 262 s on 8 vCPUs (AMD EPYC).", "r²SCAN+rVV10 single points that steer the search in the DFT code, 3 runs (65 atoms): 13 to 25 s each on one H100.", "search for sites and paths on the learned potential PET-OMAD-S v1.0.0, corrected to the DFT points so far, 2 runs (65 atoms): 156 to 159 s each on 8 vCPUs (Intel Xeon).", "r²SCAN+rVV10 points that settle a minimum, and its search for lower states, in the DFT code (65 atoms): 55 s on one H100.", "r²SCAN+rVV10 points that settle a saddle, and its search for lower states, in the DFT code (65 atoms): 68 s on one H100.", "r²SCAN+rVV10 single point of a clean slab, with the search for lower states, in the DFT code (64 atoms): 434 s on 16 vCPUs (AMD EPYC).", "r²SCAN+rVV10 states of a free atom in the DFT code (1 atoms): 146 s on 8 vCPUs (AMD EPYC).", "r²SCAN+rVV10 single points for the adatom's vibrations in the DFT code, 2 runs (65 atoms): 34 to 35 s each on one H100.", "PBEsol relaxation of a bulk metal in the DFT code (1 atoms): 7 s on 8 vCPUs (AMD EPYC).", "PBEsol relaxation of a clean slab, 2 runs (64 atoms): 27 to 379 s each on 16 vCPUs (AMD EPYC).", "PBEsol single point of a clean slab, with the search for lower states, in the DFT code (64 atoms): 327 s on 16 vCPUs (AMD EPYC).", "PBEsol states of a free atom in the DFT code (1 atoms): 24 s on 8 vCPUs (AMD EPYC).", "PBEsol points that settle a minimum, and its search for lower states, in the DFT code (65 atoms): 37 s on one H100.", "PBEsol points that settle a saddle, and its search for lower states, in the DFT code (65 atoms): 39 s on one H100.", "RPBE relaxation of a bulk metal in the DFT code (1 atoms): 7 s on 8 vCPUs (AMD EPYC).", "RPBE relaxation of a clean slab, 2 runs (64 atoms): 21 to 336 s each on 16 vCPUs (AMD EPYC).", "RPBE single point of a clean slab, with the search for lower states, in the DFT code (64 atoms): 323 s on 16 vCPUs (AMD EPYC).", "RPBE states of a free atom in the DFT code (1 atoms): 65 s on 8 vCPUs (AMD EPYC).", "RPBE points that settle a minimum, and its search for lower states, in the DFT code (65 atoms): 28 s on one H100.", "RPBE points that settle a saddle, and its search for lower states, in the DFT code (65 atoms): 45 s on one H100."]}